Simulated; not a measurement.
{"formula": "YAgS2", "space_group": "Pnma", "property": "surface energy and band edges", "of": {"face": "(1 0 0)", "termination": "S, with Ag at 0.47 Å beneath it as cut"}, "method": {"name": "r²SCAN on a slab, with HSE06 for the band edges that are marked so", "program": "dft", "known_error": "In our tests on ten faces, ionisation energies were on average 0.4 eV off in HSE06 and 0.8 in r²SCAN, and up to 1.1 and 1.7 too low (MgO), and seven faces' affinities 0.3 and 0.4 eV off on average, and up to 0.9 and 1.2; the surface energy is untested."}, "notes": ["The slab is bare and stoichiometric. A learned potential (PET-OMat) chose its cut and starting positions, from which r²SCAN relaxed it, with its middle held. A reconstruction may have been missed.", "The remaining notes are on the crystal's structure and ground state.", "r²SCAN puts Cu's and Ag's filled d levels too high, so such a compound's gap is typically 0.6 to 1.1 eV too narrow, and can close."], "structure": {"cell": {"a": 13.459, "b": 4.059, "c": 6.684}, "sites": [["Ag", "4c", 0.0718, 0.25, 0.0792], ["Y", "4c", 0.363, 0.25, 0.0108], ["S", "4c", 0.0369, 0.25, 0.713], ["S", "4c", 0.2205, 0.25, 0.301]], "relaxed_in": "r²SCAN", "starting_structure": "a guess, made by putting other elements into another crystal's structure, and relaxing or resizing it with learned potentials", "slab": {"atoms": 32, "thickness_A": 26.9, "surface_cell": {"a": 4.06, "b": 6.68, "gamma": 90.0}}}, "values": {"surface_energy_J_per_m2": 0.58, "ionisation_energy_eV": 6.65, "electron_affinity_eV": 4.08, "ionisation_energy_hse06_eV": 7.06, "electron_affinity_hse06_eV": 3.9, "gap_at_face_eV": 2.57, "tensile_surface_stress_averaged_over_directions_N_per_m": 0.7, "outer_atoms_move_out_from_slab_middle_A": {"S": 0.17}}, "ground_state": {"method": "r²SCAN", "program": "dft", "energy_above_hull_meV_per_atom": 0, "magnetic_order": "none"}, "notes_on_the_results": {"notes": ["The cut breaks 14.7 Ag–S (2.86 Å) and 7.4 Y–S (2.78 Å) bonds per nm², besides 7.4 Ag–Ag (3.00 Å) contacts, for the two new faces together.", "Another cut of this face gives 0.57 J/m²."]}, "run_times": {"this_property": ["The learned potential PET-OMat, first guess at the structure, which DFT may not use (16 atoms): 13 s on 4 vCPUs (AMD EPYC).", "The learned potential PET-OMat, screening and relaxations of candidate slabs, 3 runs (at most 128 atoms): from 51 s (1 face) to 6.8 min (13 faces) on 16 vCPUs, summing to 9.0 min.", "r²SCAN relaxation in a fixed cell (16 atoms, 12 k-points, cell with vacuum, 8 steps): 55 s on 4 vCPUs (Intel Xeon).", "r²SCAN relaxation in a fixed cell, 5 runs (cell with vacuum): from 14 s (16 atoms, 12 k-points, 6 steps) to 69 s (32 atoms, 8 k-points, 12 steps) on 16 vCPUs (Intel Xeon), summing to 3.5 min.", "r²SCAN single point, 9 runs: from 12 s (16 atoms, 6 k-points, cell with vacuum) to 81 s (32 atoms, 10 k-points, cell with vacuum) on 4 vCPUs (Intel Xeon), summing to 4.6 min.", "r²SCAN single point, 2 runs (32 atoms, cell with vacuum): 17 s (10 k-points) and 19 s (15 k-points) on 16 vCPUs (Intel Xeon).", "r²SCAN single point with band energies, 2 runs (32 atoms, 15 k-points, bands at 26 k-points, cell with vacuum): 41 to 49 s each on 16 vCPUs (Intel Xeon).", "r²SCAN single point with band energies, 2 runs (16 atoms, bands at 1 k-point): 11 s (24 k-points) and 16 s (30 k-points) on 4 vCPUs (Intel Xeon).", "HSE06 single point with band energies (16 atoms, 24 k-points, bands at 3 k-points): 23 s on 16 vCPUs (Intel Xeon).", "HSE06 single point, 2 runs (16 atoms, 6 k-points, cell with vacuum): 16 to 21 s each on 16 vCPUs (Intel Xeon).", "Together these used 4.6 vCPU-hours.", "These runs were for 4 cuts of its faces together."]}}